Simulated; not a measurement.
{"formula": "HoAl3C3", "space_group": "P6_3/mmc", "property": "effective masses", "method": {"name": "r²SCAN without spin–orbit coupling or phonons, as the bare bands' conductivity masses, averaged over each edge's carriers at 300 K", "program": "Our DFT code and BoltzTraP2 26.3.1"}, "notes": ["A carrier's mass is the harmonic mean over directions.", "The distance to the next band is the least at one k-point, among the states within 0.1 eV of the edge.", "Real 4f levels, which are left out, can lie within the gap, and then take the place of a band edge.", "The remaining notes are on the crystal's structure and ground state.", "Ho is calculated as trivalent, with its 4f electrons held in the core, so their moment and levels are left out. Its PAW file is pslibrary's, regenerated with an added f projector that was set by agreement with VASP."], "caution": "Some of these results are doubtful; see the notes after them.", "values": {"electron_mass_mₑ": 0.31, "electron_masses_by_direction_mₑ": {"in the ab plane": 0.25, "along c": 0.59}, "electron_density_of_states_mass_mₑ": 0.83, "effective_density_of_conduction_states_at_300_K_per_cm3": 1.9e+19, "conduction_bottom_at": "M", "distance_to_the_next_conduction_band_eV": 0.17, "hole_mass_mₑ": 0.36, "hole_masses_by_direction_mₑ": {"in the ab plane": 1.0, "along c": 0.15}, "hole_density_of_states_mass_mₑ": 0.52, "effective_density_of_valence_states_at_300_K_per_cm3": 9.5e+18, "valence_top_at": "Γ", "distance_to_the_next_valence_band_eV": 0.21}, "structure": {"cell": {"a": 3.412, "c": 17.218}, "sites": [["Ho", "2a", 0, 0, 0], ["Al", "2c", "1/3", "2/3", 0.25], ["Al", "4f", "1/3", "2/3", 0.6337], ["C", "2d", "1/3", "2/3", 0.75], ["C", "4f", "1/3", "2/3", 0.0926]], "relaxed_in": "r²SCAN", "starting_structure": "a calculated one from the Materials Project"}, "ground_state": {"method": "r²SCAN", "program": "our DFT code", "energy_above_hull_meV_per_atom": 0, "magnetic_order_without_4f_moments": "none"}, "notes_on_the_results": {"notes": ["The gap of these bands, 0.19 eV, is well under HSE06's, 0.55, so a light band's mass is probably too light.", "The remaining notes are on the crystal's structure and ground state.", "In r²SCAN, a gap as narrow as this crystal's is often half the real one, or less."], "on_the_method": {"known_error": "These bands' gap is far from HSE06's, which our tests don't cover, and a light band's mass can then be off by a factor of two or more."}}, "run_times": {"this_property": ["Our DFT code, r²SCAN single point with band energies (14 atoms, 162 k-points, bands at 38 k-points): 9 s on 4 vCPUs (AMD EPYC).", "Our DFT code, r²SCAN single point with band energies, 5 runs (14 atoms, 162 k-points): from 6 s (bands at 96 k-points) to 11 s (bands at 320 k-points) on 16 vCPUs (AMD EPYC), summing to 39 s.", "BoltzTraP2, band interpolation and Boltzmann transport (14 atoms, 7 bands, 357 irreducible k-points): 42 s on 4 vCPUs (AMD EPYC).", "Together these used 14 vCPU-minutes."]}}